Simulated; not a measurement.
{"property": "migration barrier of a dopant or an impurity", "host": "BN", "host_structure": "zinc-blende", "guest": "F", "defect": "interstitial F", "charge": -1, "unpaired_electrons": 0, "choice_of_charge": "A rough first look in r²SCAN tried the charges +1 and −1. This one was taken as the lowest of those over part of the gap. It needn't be the stable one at a given Fermi level.", "definition": "The highest point of the lowest path that was found on which the guest can travel without end in at least one direction, counted from the defect's lowest form (a form is a relaxed local minimum), at a fixed charge and spin. As for diffusion in equilibrium, the path needn't pass through that form, though a guest that starts there has to get out of it first. The guest may take a host atom's site while that atom stays beside it (within 3.3 Å for the lowest form, unless the path has a lower one, and about 4.7 Å on the way, or 0.3 Å more in the larger cell). It leaves out the energy to form the defect, and any trapping at others.", "method": "Plane-wave PAW DFT in our DFT code, on the host's r²SCAN lattice, with the supercell fixed and all atoms free. Forms were relaxed from many starts and joined by climbing-image elastic bands, in r²SCAN at 420 eV, in 128 sites with one mean-value k-point. The search then went on from its low forms and hops in 432 sites with the Γ point. In all it took 45 relaxations and 19 bands in r²SCAN. r²SCAN's barrier is from single points on the deciding structures, at 520 eV with one mean-value k-point. HSE06's adds to each of those the change from r²SCAN to HSE06 in the 128-site cell, where both relaxed the forms and the bands. HSE06 had no search of its own. The barrier has no spin polarisation. Single points at 420 eV, with the searches' k-points, then tested the lowest form and the highest saddle against r²SCAN's triplet and, if that lay under 2.5 eV above, against a start with opposite spins. Warnings about magnetism can come from those. A charged cell has a uniform background, and no correction, which would nearly cancel in a barrier. There is no zero-point, thermal, spin–orbit or added dispersion term.", "known_errors": "Against measured barriers of interstitials, r²SCAN missed 13 in covalent semiconductors, mostly silicon, by 0.11 eV on average (at worst 0.75 too low); 5 of H, Li and He in TiO₂, SnO₂ and In₂O₃ by 0.42 eV on average (at worst 1.15 too low); and 10 loosely measured ones, most in nitrides, by 0.43 eV on average (at worst 1.15 too low). HSE06 did about as well. None was of a halogen or in HfO₂, ZrO₂ or Al₂O₃, and a measured barrier can include trapping or be along a harder direction. The search can miss a lower form or path. A second one, with other random starts and twice the effort, moved 3 of 97 barriers by over 0.1 eV. VASP, on the same structures, came within 0.02 eV of 18 r²SCAN barriers of closed-shell defects in hosts with a gap, on average, and 0.11 at worst.", "doubts": ["Some of these results are doubtful; see the notes after them."], "migration_barrier_eV": {"r2SCAN": 1.2, "HSE06": 1.13}, "r2SCAN_barrier_is_for_travel": "in all three dimensions", "directions": {"about": "These are r²SCAN's as relaxed, and those by extent count from form A. Directions and planes are in the conventional cell, and stand for their equivalents, which together may span more dimensions than one path does. All but the lowest had a lighter search, and so are upper bounds.", "r2SCAN_barriers_by_extent_of_travel_eV": {"in all three dimensions": 1.19}}, "path": {"about": "Structures and energies here are r²SCAN's as relaxed, before the final single points, and energies count from form A. A letter stands for all of a form's copies by symmetry, and a hop may be taken either way. Up to five of the lowest forms are listed, with those on the path. Other atoms than those named may lie well off their sites.", "forms": {"A": {"r2SCAN_energy_eV": 0.0, "is": "F between the sites. Nearest to the guest are 4 B at 1.59 Å and 6 N at 1.97 Å."}, "B": {"r2SCAN_energy_eV": 1.38, "is": "F 0.8 Å from a site of N, with a displaced N atom 1.9 Å from it. Nearest to the guest are 2 B at 1.39 to 1.50 Å and 1 N at 1.90 Å."}}, "hops": [{"hop": 1, "between": ["A", "A"], "largest_moves": "F by 2.5 Å", "r2SCAN_energies_along_it_eV": [0.0, 0.37, 0.7, 1.19, 0.95, 0.41, 0.32, 0.0], "is_the_highest": true}], "a_sequence_of_hops_that_repeats": [1], "at_the_highest_saddle": "Nearest to the guest are 1 B at 1.25 Å, 1 N at 1.76 Å and 1 N at 2.01 Å."}, "r2SCAN_as_relaxed_by_sites_in_the_supercell_eV": {"128": 1.61, "432": 1.19, "128, for the larger cell's form and saddle": 1.61}, "structures": {"about": "The cells are the host's r²SCAN ones. The atoms are those within 4.5 Å of the guest, in Å from it, as r²SCAN relaxed them. The saddle needn't lie beside the lowest form.", "space_group": "F-43m (216)", "conventional_cell_ang": [[3.61, 0.0, 0.0], [0.0, 3.61, 0.0], [0.0, 0.0, 3.61]], "supercell_ang": [[0.0, 10.829, 10.829], [10.829, 0.0, 10.829], [10.829, 10.829, 0.0]], "lowest_form": ["F 0.00 0.00 0.00", "B -0.92 -0.92 -0.92", "B 0.92 0.92 -0.92", "B -0.92 0.92 0.92", "B 0.92 -0.92 0.92", "N 0.00 0.00 -1.97", "N 0.00 -1.97 0.00", "N -1.97 0.00 0.00", "N 0.00 1.97 0.00", "N 1.97 0.00 0.00", "N 0.00 0.00 1.97", "B -0.90 0.91 -2.75", "B -2.75 0.91 -0.90", "B 0.91 -0.90 -2.75", "B -2.75 -0.90 0.91", "B 0.91 -2.75 -0.90", "B -0.90 -2.75 0.91", "B -0.90 2.75 -0.90", "B 2.75 -0.90 -0.90", "B -0.90 -0.90 2.75", "B 0.91 2.75 0.91", "B 2.75 0.91 0.91", "B 0.91 0.91 2.75", "N -1.80 1.81 -1.80", "N 1.81 -1.80 -1.80", "N -1.80 -1.80 1.81", "N 1.81 1.81 1.81", "N -1.82 -1.82 -1.82", "N 1.83 1.83 -1.82", "N -1.82 1.83 1.83", "N 1.83 -1.82 1.83", "B -2.71 -0.90 -2.71", "B -2.71 -2.71 -0.90", "B -0.90 -2.71 -2.71", "B 0.91 2.72 -2.71", "B -2.71 2.72 0.91", "B 2.72 0.91 -2.71", "B -2.71 0.91 2.72", "B 2.72 -2.71 0.91", "B 0.91 -2.71 2.72", "B 2.72 2.72 -0.90", "B -0.90 2.72 2.72", "B 2.72 -0.90 2.72", "N -1.82 0.00 -3.63", "N -3.63 0.00 -1.82", "N 0.00 -1.82 -3.63", "N -3.63 -1.82 0.00", "N 0.00 -3.63 -1.82", "N -1.82 -3.63 0.00", "N 0.00 1.83 -3.63", "N -3.63 1.83 0.00", "N 1.83 0.00 -3.63", "N -3.63 0.00 1.83", "N 1.83 -3.63 0.00", "N 0.00 -3.63 1.83", "N 0.00 3.64 -1.82", "N -1.82 3.64 0.00", "N 3.64 0.00 -1.82", "N -1.82 0.00 3.64", "N 3.64 -1.82 0.00", "N 0.00 -1.82 3.64", "N 1.83 3.64 0.00", "N 3.64 1.83 0.00", "N 0.00 3.64 1.83", "N 0.00 1.83 3.64", "N 3.64 0.00 1.83", "N 1.83 0.00 3.64"], "highest_saddle": ["F 0.00 0.00 0.00", "B 0.82 -0.66 -0.66", "N -0.87 1.09 1.09", "N -0.33 -1.40 -1.40", "B -1.39 -0.18 1.58", "B -1.39 1.58 -0.18", "N 1.54 -1.35 0.51", "N 1.54 0.51 -1.35", "B 0.39 1.58 1.58", "B -1.26 -2.13 -0.35", "B -1.26 -0.35 -2.13", "N -2.18 -1.20 0.57", "N -2.18 0.57 -1.20", "B 0.52 -2.12 1.44", "B 0.52 1.44 -2.12", "N -0.40 -1.19 2.36", "N -0.40 2.37 -1.19", "B 2.31 -0.34 1.44", "B 2.31 1.44 -0.34", "N 1.38 0.58 2.37", "N 1.38 2.37 0.58", "N -0.38 -3.03 0.56", "N -0.38 0.56 -3.03", "B -3.08 -0.31 -0.31", "B 0.54 -2.24 -2.24", "B 2.40 -2.22 -0.35", "B 2.40 -0.35 -2.22", "N 3.22 0.56 0.56", "B 0.50 -0.31 3.27", "B 0.50 3.27 -0.31", "N -2.34 0.59 2.52", "N -2.34 2.52 0.59", "N -0.40 2.53 2.53", "N 1.45 -3.09 -1.27", "N 1.45 -1.27 -3.09", "N 3.27 -1.27 -1.27", "B -3.15 1.52 1.52", "B -1.34 1.53 3.33", "B -1.34 3.33 1.53", "N -2.19 -3.04 -1.24", "N -2.19 -1.24 -3.04", "B 0.53 -3.95 -0.34", "B 0.53 -0.34 -3.95", "B -3.08 -2.11 1.47", "B -3.08 1.47 -2.11", "B -1.29 -2.11 3.27", "B -1.29 3.27 -2.11", "N -4.01 0.59 0.59", "N 1.41 -3.03 2.37", "N 1.41 2.37 -3.03", "B 4.13 -0.34 -0.34", "N 3.21 -1.23 2.37", "N 3.21 2.37 -1.23", "N -0.41 0.59 4.19", "N -0.41 4.19 0.59", "B 2.30 1.47 3.27", "B 2.30 3.27 1.47", "B -3.10 -2.13 -2.13", "N -4.00 -1.23 -1.23", "B -1.29 -3.93 1.47", "B -1.29 1.47 -3.93", "N -0.38 -3.10 -3.10", "N -2.19 -3.02 2.37", "N -2.19 2.37 -3.02"]}, "notes_on_the_results": {"doubts": ["r²SCAN's barrier changed by -0.42 eV from the smaller supercell to the larger, so it may not be converged in the cell's size."]}, "warnings_in_any_run_including_those_set_aside": {"cutoff_below_recommended": "The cutoff of 420 eV is below the recommended 500 eV.", "neb_end_point": "The first end point is at least 1.554 eV higher than another geometry on the same side of the energy maximum, so the barrier from this end point is underestimated.", "lost_moment": "An atom or the cell lost its initial magnetic moment."}, "run_times": ["a first look at one charge, with several r²SCAN relaxations side by side, in our DFT code (129 atoms): 88 s on 16 vCPUs (AMD EPYC).", "a stretch of the search, which is many r²SCAN relaxations and elastic bands, in our DFT code, 2 runs (129 to 433 atoms): 1,209 to 1,909 s each on 16 vCPUs (AMD EPYC).", "r²SCAN single point, in our DFT code, 2 runs (129 atoms): 12 s each on 16 vCPUs (AMD EPYC).", "r²SCAN single point, at the higher cutoff and on the finer mesh, in our DFT code, 2 runs (433 atoms): 57 to 60 s each on 16 vCPUs (AMD EPYC).", "relaxations in r²SCAN and then in HSE06, in our DFT code (129 atoms): 47 s on 16 vCPUs (AMD EPYC).", "elastic bands in r²SCAN and then in HSE06, with their ends' relaxations, in our DFT code (129 atoms): 274 s on 16 vCPUs (AMD EPYC).", "HSE06 single point, in our DFT code (129 atoms): 35 s on 16 vCPUs (AMD EPYC).", "r²SCAN single points that test a closed shell against spin-polarised states, in our DFT code (433 atoms): 128 s on 16 vCPUs (AMD EPYC).", "r²SCAN and HSE06 single points that test a closed shell against spin-polarised states, in our DFT code, 2 runs (129 atoms): 124 to 129 s each on 16 vCPUs (AMD EPYC)."]}